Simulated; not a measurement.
{"formula": "Sc3IrC4", "space_group": "Immm", "property": "pair of antisites", "of": {"defect": "Ir and Sc on each other's sites", "charge": 0}, "method": {"name": "r²SCAN supercell, relaxed in a fixed cell", "program": "dft", "known_error": "It wasn't checked against measurement; in our tests larger cells changed it by up to 0.52 eV, and may change it by more where the two atoms aren't neighbours or leave their sites."}, "notes": ["Two nearby atoms of unlike elements, from among Ir and Sc, were exchanged in a supercell of 72 atoms that repeats every 10.3 Å, and all atoms were relaxed in the fixed cell.", "An element's sites are numbered in the order in which the structure lists them.", "The values leave out spin–orbit coupling.", "The remaining notes are on the crystal's structure and ground state.", "A measured crystal that otherwise matches it is reported with a distortion to a lower symmetry, which the calculated one lacks."], "values": {"energy_to_exchange_two_nearby_atoms_eV": 3.52}, "structure": {"cell": {"a": 3.447, "b": 4.432, "c": 12.187}, "sites": [["Sc", "2a", 0, 0, 0], ["Sc", "4j", 0.5, 0, 0.3094], ["Ir", "2c", 0.5, 0.5, 0], ["C", "8l", 0, 0.3364, 0.3722]], "relaxed_in": "r²SCAN", "starting_structure": "a calculated one from the Materials Project"}, "ground_state": {"method": "r²SCAN", "program": "dft", "energy_above_hull_meV_per_atom": 0, "magnetic_order": "none"}, "notes_on_the_results": {"notes": ["The cheapest pair is Ir–Sc2 (2.89 Å), whose exchange takes 3.52 eV.", "The mean distance to the atoms that were nearest to each site goes from 2.16 to 2.26 Å with Sc on Ir's site (4 C) and from 2.38 to 2.48 Å with Ir on Sc2's site (6 C, which end at 2.17 to 3.05 Å). Those atoms are each site's nearest before the swap, and needn't be so afterwards. The only distance that shortens by 0.4 Å or more, to under 3.6 Å, is Ir–Sc, from 3.45 to 3.01 Å.", "A learned potential (PET-OMat) gave DFT its first guess, and found no other low minimum by pushing the atoms around this pair, leaving aside any in which it goes back. A further pair was relaxed only with that potential, which puts Ir–Sc1 (2.81 Å) higher, though it can misrank them."]}, "run_times": {"this_property": ["The learned potential PET-OMat, relaxations of a supercell with an antisite pair (72 atoms, 2 defect positions): 48 s on 16 vCPUs (AMD EPYC).", "r²SCAN relaxation in a fixed cell, 2 runs (72 atoms, 3×3×3 k-mesh, 5 steps): 55 to 56 s each on 16 vCPUs (AMD EPYC).", "r²SCAN single point, 4 runs: from 28 s (8 atoms, 1,728 k-points) to 2.5 min (72 atoms, 192 k-points) on 16 vCPUs (AMD EPYC), summing to 5.2 min.", "r²SCAN single point (8 atoms, 243 k-points): 6 s on 4 vCPUs (AMD EPYC).", "Together these used 2.1 vCPU-hours.", "Its runs, timed or not, include those on the perfect crystal."]}}